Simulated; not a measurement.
{"series": "on amorphous Ta₂O₅ with 4.7 OH per nm²: first ZrL₄ binds at O–H and loses L as HL; and in this step the grafted group loses L as HL to another O–H", "what_changes": "the ligand L", "about": "These values are gathered from the members' own records, and the series may have further members that aren't given here. A pair of members is compared in the methods that have both. The methods disagree on it if two put it in opposite orders, each by more than any stated margin, and it's otherwise too close to tell if one is within that margin. Signs are counted likewise. A percentage is null where the mean size is within the margin. Agreement between methods doesn't show that they're right.", "quantities": [{"quantity": "the reaction energy, in eV", "methods_and_checks": ["Plane-wave PAW DFT on slabs in the DFT code, with no zero-point terms. A learned potential proposed the structures, r²SCAN+rVV10 converged them, and any other method is a single point on those. This sort of step missed our check against measurements. Against 4 measured apparent activation energies, of silanes with silica's OH and of water with Al–CH₃, with zero-point terms added, r²SCAN+rVV10 was off by 0.27 eV on average (31% of their mean size), and too low in 2. On the same structures the error was 0.26 eV (30%) in HSE06-D3(BJ), 0.28 eV (33%) in rev-vdW-DF2, 0.48 eV (56%) in RPBE. Of 5 differences over 0.3 eV between those cases, r²SCAN+rVV10 had the right sign in 3, and was off by 0.45 eV (55%) on average. One reference was measured in supercritical CO₂, and one is our slope through two measured rates. No barrier of a metal precursor, or on a nitride, was checked. As a rough test of energies, one molecule's ligand exchanges in r²SCAN+rVV10 released this share of a whole cycle's measured heat, which includes the film's condensation: 72% for Al₂O₃. RPBE has no dispersion term, so can put a state that dispersion binds, as it does a large adsorbed molecule, far too high. The methods' agreement is therefore also counted without it."], "members": [{"member": "NEtMe", "note": "Its own record lists a doubt. Its step draws two distant sites together, and its energies may be far lower at a closer pair. In RPBE another of its products lies lower. It lies at whichever site of one amorphous patch its own search chose, so a difference from another member can be that of their sites.", "r²SCAN+rVV10": -0.42, "HSE06-D3(BJ)": -0.43, "rev-vdW-DF2": -0.35, "RPBE": -0.6, "ωB97M-V": -0.56}, {"member": "NMe₂", "note": "Its own record lists a doubt. A ligand on its prepared surface had taken a further hydrogen. It lies at whichever site of one amorphous patch its own search chose, so a difference from another member can be that of their sites.", "r²SCAN+rVV10": 1.16, "HSE06-D3(BJ)": 1.03, "rev-vdW-DF2": 0.97, "RPBE": -0.53, "ωB97M-V": 1.17}], "agreement": {"margin": 0.03, "all methods but RPBE": {"on_each_member's_sign": {"agree": 2, "disagree": 0}, "on_each_pair's_order": {"agree": 1, "disagree": 0}}, "all methods": {"on_each_member's_sign": {"agree": 1, "disagree": 1}, "on_each_pair's_order": {"agree": 1, "disagree": 0}}, "HSE06-D3(BJ) against r²SCAN+rVV10": {"on_each_member's_sign": {"agree": 2, "disagree": 0}, "on_each_pair's_order": {"agree": 1, "disagree": 0}, "mean_difference": -0.07, "mean_absolute_difference_as_percent_of_the_mean_size": 8.9, "mean_absolute_difference_in_changes_between_members_as_percent_of_their_mean_size": 7.6}, "rev-vdW-DF2 against r²SCAN+rVV10": {"on_each_member's_sign": {"agree": 2, "disagree": 0}, "on_each_pair's_order": {"agree": 1, "disagree": 0}, "mean_difference": -0.06, "mean_absolute_difference_as_percent_of_the_mean_size": 16.5, "mean_absolute_difference_in_changes_between_members_as_percent_of_their_mean_size": 16.5}, "ωB97M-V against r²SCAN+rVV10": {"on_each_member's_sign": {"agree": 2, "disagree": 0}, "on_each_pair's_order": {"agree": 1, "disagree": 0}, "mean_difference": -0.065, "mean_absolute_difference_as_percent_of_the_mean_size": 9.5, "mean_absolute_difference_in_changes_between_members_as_percent_of_their_mean_size": 9.5}, "RPBE against r²SCAN+rVV10": {"on_each_member's_sign": {"agree": 1, "disagree": 1}, "on_each_pair's_order": {"agree": 1, "disagree": 0}, "mean_difference": -0.935, "mean_absolute_difference_as_percent_of_the_mean_size": 118.4, "mean_absolute_difference_in_changes_between_members_as_percent_of_their_mean_size": 95.6}}}]}